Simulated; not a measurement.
{"material": "amorphous SiO₂/largely crystalline HfO₂ with an oxide layer of 75% W and 25% Y", "family": "dipole layers between amorphous silica and largely crystalline hafnia", "design": {"dopant": "Y", "codopant": "W", "share": 75}, "added_cations_1e14_per_cm2": {"W": 5.44, "Y": 1.81}, "method": "Learned potentials made this structure. NEP89 quenched the two films, and PET-MAD relaxed them, and then, with every mass set to 25 u, melted the middle of the stack at 5000 K, held it at 3200 K for 4.5 ps, cooled it to 1400 K in 9 ps and then to 100 K, and relaxed it. r²SCAN at 500 eV (PAW, Γ point, dipole correction) then relaxed it for up to 12 steps, towards 0.12 eV/Å. Atoms tagged 0 stayed where the potentials put them, and those tagged 2 moved as one body. The undoped stacks' and crystalline oxides' values were calculated beforehand in the DFT code, with the same PAW files. A threshold shift is the vacuum step of a blank, which is the same stack with a layer of HfO₂, less this stack's.", "check_against_measurements": "This method missed its check: for six elements, differences between mean shifts were 0.32 V off, where 0.25 was allowed and predicting no change gives 0.44. That supports a large change's direction, and not its size. The other quantities are unchecked. No measured shift was compared for W. Measured with Y alone, in other stacks: −0.14 V for 0.1 nm of its oxide, and −0.22 V for 0.7 nm (Zheng et al., IEEE Transactions on Electron Devices, 2022).", "limits": "There is no silicon channel, gate metal or fixed charge, and the layer was put at the interface by hand. The potentials have no explicit long-range electrostatics. PET-MAD's energies favour large dipoles more than r²SCAN's do, so it probably exaggerates differences between layers. The slab's free faces can set its gap. The melt's height is fixed by an assumed volume for each oxide, which the added thickness mostly repeats.", "note": "This is one small glass. Its step scatters from glass to glass by 0.6 to 1.2 V, depending on the layer, so only the mean of many is a prediction. A state's shares are as the DFT code divides it among the atoms, and another division would give other shares.", "zero_of_the_shifts": "The blank only adds HfO₂ to HfO₂, which should shift nothing, yet its vacuum step lies 0.26 ± 0.05 V from that of the stack with no layer, for an unknown cause. So the zero of these shifts is unsure by about that much, and those from the blank were mostly more negative than the measured ones. This layer's mean shift is negative from the blank and positive from the stack with no layer, so the calculation doesn't show which way it moves a threshold.", "threshold_shift_of_all_cells_V": {"mean": -0.235, "standard_error": 0.076, "cells": 127, "mean_from_the_stack_with_no_layer": 0.027}, "r2SCAN": {"vacuum_step_hafnia_less_silica_eV": -0.943, "slab_gap_eV": 3.705, "highest_filled_state_shares": {"O": 0.95, "Si": 0.0, "Hf": 0.04, "W": 0.01, "Y": 0.0}, "lowest_empty_state_shares": {"O": 0.41, "Si": 0.0, "Hf": 0.03, "W": 0.55, "Y": 0.0}, "threshold_shift_V": -0.665, "largest_force_left_eV_per_angstrom": 0.091, "dopants": {"W": {"effective_coordination_number": 3.97, "oxygen_bond_angstrom": 1.796, "share_of_its_oxygens_on_Si": 0.09, "share_of_its_oxygens_on_Hf": 0.39}, "Y": {"effective_coordination_number": 6.06, "oxygen_bond_angstrom": 2.311, "share_of_its_oxygens_on_Si": 0.0, "share_of_its_oxygens_on_Hf": 0.62}}, "Si_O_Si_bridges": 47, "oxygens_on_one_Si": 2, "O_O_bonds": 0}, "structure_from_the_learned_potentials": {"cell_angstrom": [10.5, 10.5, 30.0], "elements": "O O O Si O Si O Si O O O Si Si O Si O Si O O Si O O O Si Si O O O Si Si O Si O Si O Si O Si O Si O O Si O Si O O O O Si O O O O O O O O O O Si O Si O Si O O O O O Si O Hf Hf O Hf O O O O O O Hf O Hf Hf O Hf O Hf O O O O O Hf Hf Hf O O Hf O Hf O O O O Hf Hf O O O Hf O O O Hf O O Hf O O O Hf O O O O O O Hf O Hf O O O Hf O O Hf O O Hf O W W O O O Y O O O W W O O O O Y O O O O O W O O O O O O W", "tags": "11101001101000111110100100000011100101010110010010110101001111001000111022211212212212111122111211121212112121212212112221222121211121221212122111111111111111111111111111111", "positions_angstrom": [[2.792, 5.816, 9.798], [3.575, 1.726, 11.552], [4.478, 0.264, 9.624], [3.048, 6.274, 8.307], [6.26, 8.832, 9.662], [3.704, 4.766, 5.842], [3.866, 1.414, 7.352], [3.242, 0.411, 10.658], [6.06, 0.438, 14.128], [5.513, 8.206, 5.227], [6.614, 5.006, 12.146], [8.765, 9.824, 6.16], [5.03, 0.634, 8.169], [2.208, 0.648, 5.403], [1.852, 8.506, 11.374], [6.445, 7.644, 12.351], [5.684, 7.524, 8.795], [8.487, 8.303, 11.01], [8.564, 1.531, 9.607], [8.962, 6.721, 6.351], [2.232, 7.058, 12.019], [8.94, 5.704, 7.63], [10.147, 10.12, 5.315], [2.272, 5.599, 11.298], [7.987, 1.631, 8.146], [7.657, 6.452, 5.38], [0.04, 3.918, 8.788], [5.44, 9.821, 7.277], [5.764, 9.775, 5.67], [8.961, 4.293, 8.427], [3.021, 9.618, 11.642], [6.949, 7.863, 10.823], [1.899, 0.489, 9.717], [3.611, 1.467, 5.752], [2.461, 5.691, 5.239], [6.112, 6.224, 13.069], [8.666, 0.412, 7.349], [8.908, 1.814, 11.135], [1.766, 6.825, 7.485], [1.069, 9.763, 9.028], [6.324, 6.992, 7.424], [7.898, 4.337, 9.726], [3.694, 3.242, 10.959], [6.371, 1.542, 8.219], [6.106, 6.777, 5.819], [9.031, 0.339, 11.821], [8.414, 3.063, 7.497], [5.112, 5.533, 5.416], [1.706, 8.422, 9.74], [1.471, 6.856, 5.876], [6.348, 6.551, 9.981], [10.053, 9.802, 9.581], [4.819, 0.511, 5.075], [3.291, 4.49, 11.95], [8.879, 8.308, 6.756], [5.275, 3.488, 10.494], [3.632, 4.993, 7.462], [3.628, 3.132, 5.429], [0.801, 4.938, 11.166], [10.373, 2.539, 11.105], [9.591, 9.484, 11.109], [10.198, 3.552, 17.625], [1.202, 9.896, 5.822], [1.726, 8.403, 5.342], [6.835, 3.918, 10.943], [1.096, 9.805, 7.426], [4.09, 7.516, 8.505], [7.354, 10.024, 5.343], [7.662, 2.702, 11.692], [2.35, 3.206, 9.953], [0.763, 3.587, 10.228], [10.402, 6.494, 5.609], [4.15, 9.41, 24.491], [9.407, 9.405, 24.503], [5.296, 0.657, 24.925], [3.124, 9.356, 20.741], [4.326, 4.06, 20.898], [0.37, 2.405, 23.106], [1.793, 0.673, 21.256], [5.622, 5.909, 23.106], [5.293, 4.16, 24.92], [6.849, 9.346, 19.257], [4.146, 5.907, 24.49], [8.152, 2.405, 22.92], [2.902, 9.127, 17.284], [1.488, 0.657, 23.388], [6.954, 4.196, 21.228], [0.601, 7.527, 19.374], [1.823, 2.465, 19.236], [8.439, 5.992, 20.754], [0.373, 9.407, 23.108], [8.148, 5.909, 22.919], [1.767, 4.054, 21.289], [9.489, 4.314, 21.094], [4.308, 7.688, 21.019], [1.482, 7.656, 23.384], [5.796, 4.247, 19.399], [3.164, 2.395, 20.774], [6.904, 2.502, 19.3], [2.856, 0.662, 24.864], [0.628, 0.743, 19.522], [0.05, 7.652, 24.918], [3.22, 5.865, 20.785], [5.292, 7.658, 24.922], [1.557, 7.499, 17.471], [7.171, 0.699, 21.274], [8.111, 0.658, 24.882], [5.735, 7.572, 19.476], [4.147, 2.407, 24.493], [4.229, 0.633, 20.566], [2.895, 5.904, 22.901], [8.686, 6.064, 16.486], [1.484, 4.155, 23.386], [2.901, 9.418, 22.903], [1.486, 2.034, 15.907], [5.628, 9.41, 23.111], [8.166, 2.509, 20.846], [7.067, 5.916, 19.321], [2.853, 4.158, 24.859], [9.404, 2.403, 24.503], [0.368, 5.904, 23.103], [6.95, 7.599, 21.257], [8.107, 7.658, 24.876], [6.738, 4.158, 23.402], [0.049, 4.154, 24.921], [4.33, 2.728, 18.652], [2.9, 2.405, 22.902], [9.728, 10.333, 20.463], [2.853, 7.659, 24.854], [10.312, 0.778, 17.626], [8.126, 9.361, 20.828], [9.474, 7.724, 20.695], [9.402, 5.903, 24.502], [2.238, 4.171, 17.186], [8.106, 4.156, 24.876], [8.156, 9.415, 22.92], [0.409, 4.106, 19.68], [0.054, 0.654, 24.923], [1.747, 7.708, 21.164], [6.742, 0.658, 23.405], [4.414, 5.94, 16.097], [5.627, 2.407, 23.112], [6.737, 7.658, 23.403], [1.756, 5.782, 19.462], [6.373, 10.368, 15.706], [9.63, 9.865, 16.594], [7.973, 9.343, 15.789], [1.693, 9.438, 19.177], [4.194, 2.712, 15.895], [5.681, 0.7, 18.889], [6.754, 6.099, 14.559], [10.12, 3.897, 15.053], [4.534, 5.906, 19.191], [10.29, 2.509, 16.109], [6.928, 5.979, 16.43], [6.428, 4.489, 17.237], [6.321, 7.377, 17.319], [9.865, 2.289, 19.868], [9.89, 5.838, 19.009], [0.469, 5.594, 16.657], [4.501, 6.33, 13.366], [0.491, 9.371, 15.681], [2.93, 0.65, 17.466], [1.844, 5.789, 14.862], [4.17, 8.912, 18.829], [3.417, 6.595, 14.854], [4.925, 9.609, 16.42], [6.624, 1.186, 16.853], [9.194, 1.177, 15.512], [3.113, 8.286, 15.309], [0.398, 8.965, 11.94], [9.678, 8.724, 17.963], [3.086, 2.58, 17.17]]}, "structure_after_r2SCAN": {"cell_angstrom": [10.5, 10.5, 30.0], "elements": "O O O Si O Si O Si O O O Si Si O Si O Si O O Si O O O Si Si O O O Si Si O Si O Si O Si O Si O Si O O Si O Si O O O O Si O O O O O O O O O O Si O Si O Si O O O O O Si O Hf Hf O Hf O O O O O O Hf O Hf Hf O Hf O Hf O O O O O Hf Hf Hf O O Hf O Hf O O O O Hf Hf O O O Hf O O O Hf O O Hf O O O Hf O O O O O O Hf O Hf O O O Hf O O Hf O O Hf O W W O O O Y O O O W W O O O O Y O O O O O W O O O O O O W", "tags": "11101001101000111110100100000011100101010110010010110101001111001000111022211212212212111122111211121212112121212212112221222121211121221212122111111111111111111111111111111", "positions_angstrom": [[2.802, 5.804, 9.794], [3.581, 1.725, 11.558], [4.488, 0.264, 9.625], [3.048, 6.274, 8.307], [6.268, 8.839, 9.645], [3.704, 4.766, 5.842], [3.866, 1.414, 7.352], [3.256, 0.412, 10.662], [6.597, 0.419, 14.062], [5.513, 8.206, 5.227], [6.691, 5.005, 12.105], [8.765, 9.824, 6.16], [5.03, 0.634, 8.169], [2.208, 0.648, 5.403], [1.876, 8.502, 11.372], [6.523, 7.657, 12.323], [5.685, 7.525, 8.793], [8.53, 8.286, 10.946], [8.572, 1.528, 9.6], [8.962, 6.721, 6.351], [2.273, 7.059, 12.009], [8.94, 5.704, 7.63], [10.147, 10.12, 5.315], [2.288, 5.597, 11.301], [7.987, 1.631, 8.146], [7.657, 6.452, 5.38], [0.04, 3.918, 8.788], [5.44, 9.821, 7.277], [5.764, 9.775, 5.67], [8.961, 4.293, 8.427], [3.038, 9.617, 11.637], [6.985, 7.867, 10.784], [1.922, 0.494, 9.711], [3.611, 1.467, 5.752], [2.461, 5.691, 5.239], [6.233, 6.225, 13.03], [8.666, 0.412, 7.349], [8.923, 1.798, 11.128], [1.766, 6.825, 7.485], [1.092, 9.767, 9.028], [6.324, 6.992, 7.424], [7.904, 4.328, 9.717], [3.701, 3.239, 10.966], [6.371, 1.542, 8.219], [6.106, 6.777, 5.819], [9.052, 0.324, 11.807], [8.414, 3.063, 7.497], [5.112, 5.533, 5.416], [1.726, 8.425, 9.737], [1.471, 6.856, 5.876], [6.365, 6.552, 9.962], [10.079, 9.816, 9.574], [4.819, 0.511, 5.075], [3.302, 4.487, 11.95], [8.879, 8.308, 6.756], [5.284, 3.479, 10.503], [3.632, 4.993, 7.462], [3.628, 3.132, 5.429], [0.814, 4.943, 11.163], [10.382, 2.535, 11.097], [9.618, 9.476, 11.094], [10.717, 3.307, 17.524], [1.202, 9.896, 5.822], [1.726, 8.403, 5.342], [6.854, 3.89, 10.931], [1.096, 9.805, 7.426], [4.09, 7.516, 8.505], [7.354, 10.024, 5.343], [7.674, 2.678, 11.683], [2.355, 3.204, 9.96], [0.769, 3.59, 10.228], [10.402, 6.494, 5.609], [4.829, 9.269, 24.356], [10.086, 9.264, 24.368], [5.976, 0.516, 24.79], [3.784, 9.23, 20.624], [4.985, 3.926, 20.788], [1.049, 2.264, 22.972], [2.443, 0.526, 21.095], [6.301, 5.768, 22.971], [5.972, 4.019, 24.786], [7.57, 9.177, 19.144], [4.825, 5.766, 24.356], [8.832, 2.264, 22.786], [3.548, 8.995, 17.187], [2.167, 0.516, 23.254], [7.621, 4.087, 21.104], [1.27, 7.373, 19.219], [2.474, 2.315, 19.089], [9.06, 5.825, 20.6], [1.052, 9.266, 22.973], [8.827, 5.768, 22.785], [2.422, 3.888, 21.148], [10.16, 4.18, 20.904], [4.975, 7.572, 20.916], [2.161, 7.515, 23.25], [6.406, 4.115, 19.265], [3.813, 2.26, 20.644], [7.631, 2.453, 19.143], [3.535, 0.521, 24.729], [1.308, 0.57, 19.302], [0.729, 7.51, 24.784], [3.878, 5.748, 20.678], [5.971, 7.516, 24.787], [2.187, 7.368, 17.328], [7.866, 0.567, 21.075], [8.79, 0.516, 24.747], [6.38, 7.46, 19.368], [4.826, 2.266, 24.358], [4.905, 0.508, 20.537], [3.574, 5.763, 22.767], [9.084, 5.877, 16.27], [2.163, 4.014, 23.251], [3.58, 9.277, 22.769], [2.038, 1.891, 15.79], [6.307, 9.269, 22.977], [8.862, 2.413, 20.712], [7.712, 5.768, 19.139], [3.532, 4.017, 24.725], [10.083, 2.262, 24.368], [1.046, 5.763, 22.968], [7.626, 7.439, 21.126], [8.786, 7.517, 24.742], [7.417, 4.017, 23.268], [0.728, 4.013, 24.786], [4.95, 2.554, 18.573], [3.579, 2.264, 22.768], [10.456, 10.074, 20.228], [3.532, 7.518, 24.719], [10.951, 0.486, 17.433], [8.851, 9.179, 20.697], [10.14, 7.513, 20.54], [10.081, 5.762, 24.367], [2.752, 4.003, 17.14], [8.785, 4.015, 24.742], [8.835, 9.274, 22.786], [1.097, 3.945, 19.511], [0.733, 0.513, 24.789], [2.418, 7.576, 21.044], [7.421, 0.517, 23.271], [4.637, 6.134, 16.134], [6.306, 2.266, 22.978], [7.416, 7.517, 23.268], [2.402, 5.651, 19.382], [6.841, 10.219, 15.598], [10.095, 9.612, 16.414], [8.396, 9.146, 15.672], [2.375, 9.25, 19.048], [4.732, 2.598, 15.811], [6.469, 0.585, 19.009], [6.97, 6.103, 14.473], [10.604, 3.674, 14.967], [5.174, 5.794, 19.1], [10.822, 2.281, 16.011], [7.325, 5.892, 16.298], [6.763, 4.412, 17.075], [6.826, 7.294, 17.229], [10.572, 2.091, 19.802], [10.569, 5.664, 18.763], [0.79, 5.412, 16.542], [4.64, 6.297, 13.35], [0.744, 9.033, 15.31], [3.443, 0.501, 17.357], [2.082, 5.766, 14.788], [4.88, 8.864, 18.734], [3.612, 6.659, 14.849], [5.391, 9.321, 16.109], [7.02, 0.948, 16.852], [9.66, 0.966, 15.455], [3.32, 8.387, 15.104], [0.416, 8.949, 11.93], [10.244, 8.468, 17.778], [3.641, 2.435, 17.099]]}, "run_times": ["melt and quench of 2 cells with the learned potential PET-MAD, 64 runs (173 atoms): 2,105 to 6,368 s each on 4 vCPUs (AMD EPYC, Intel Xeon).", "r²SCAN relaxation, 128 runs (173 atoms): 142 to 796 s each on 16 vCPUs (AMD EPYC, Intel Xeon).", "HSE06 single point, 4 runs (173 atoms): 520 to 941 s each on 16 vCPUs (AMD EPYC, Intel Xeon)."]}